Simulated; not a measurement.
{"material": "amorphous C₄₈Si₃₉N₁₃ at 2.506 g/cm³", "nominal_atomic_percent": {"C": 48.0, "N": 13.0, "Si": 39.0}, "how_its_cells_were_made": "Learned potentials (NEPs) cooled 6 melts of about 100 atoms (starting temperature 3800 to 4200 K) at 8.4 to 9.3 K/ps, at the stated density. Of several coolings of each, the amorphous one of lowest energy was annealed by the learned potential PET-MAD. The amorphous ones were 6 from NEP89. VASP, in r²SCAN+rVV10 without spin, then relaxed each glass's atoms at 0 K. Springs hindered gas molecules from forming while it was hot. The density is an input. So fast a quench leaves far more dangling bonds than a real film has, and the composition may really crystallise or unmix.", "cell": "Number 5 of 6. One cell's values scatter about the glass's.", "atoms_in_the_cell": {"C": 47, "N": 12, "Si": 38}, "structure": {"method": "A learned potential's quench, last relaxed in r²SCAN+rVV10 by our DFT code.", "cubic_cell_side_angstrom": 10.605, "positions_angstrom": {"C": [[6.47, 2.27, 9.61], [5.33, 1.15, 2.18], [2.1, 2.47, 1.6], [4.93, 2.5, 4.82], [3.36, 1.37, 8.08], [2.73, 1.75, 2.53], [8.96, 8.88, 1.81], [3.25, 9.37, 2.94], [3.32, 7.7, 7.11], [7.55, 5.5, 1.73], [1.89, 5.65, 9.38], [4.48, 4.72, 8.27], [1.87, 0.71, 5.56], [6.59, 3.47, 10.11], [0.76, 0.57, 6.65], [5.77, 1.33, 5.21], [7.99, 3.31, 6.4], [7.96, 8.52, 0.81], [2.24, 5.74, 5.02], [1.52, 3.26, 0.75], [2.18, 6.5, 1.4], [9.43, 7.89, 2.68], [4.34, 7.32, 9.92], [6.6, 1.21, 2.42], [3.08, 9.06, 7.53], [7.39, 4.47, 6.64], [10.41, 3.85, 3.47], [10.59, 2.55, 3.57], [8.54, 2.19, 6.06], [10.24, 5.13, 3.29], [0.06, 8.31, 6.59], [10.35, 8.1, 3.83], [4.36, 3.4, 5.81], [0.72, 9.37, 9.18], [1.82, 3.45, 7.25], [7.68, 9.03, 10.17], [8.32, 10.14, 5.57], [4.33, 4.82, 0.84], [5.85, 6.79, 9.93], [6.21, 1.04, 9.19], [7.79, 1.46, 2.96], [5.27, 0.26, 5.91], [10.42, 5.76, 6.96], [3.71, 10.34, 0.06], [0.1, 7.02, 6.81], [4.75, 4.36, 2.27], [1.45, 8.47, 9.86]], "N": [[5.28, 6.22, 5.91], [5.3, 7.18, 2.19], [8.97, 0.26, 8.39], [10.04, 6.3, 0.38], [6.74, 8.99, 7.74], [8.14, 7.13, 5.69], [8.3, 6.49, 8.57], [1.5, 7.13, 2.49], [6.03, 8.49, 4.63], [9.23, 2.85, 0.86], [0.47, 1.58, 9.41], [10.17, 4.15, 9.15]], "Si": [[6.07, 5.54, 2.92], [7.09, 7.72, 8.93], [10.15, 0.08, 9.69], [7.96, 4.07, 0.55], [3.64, 6.87, 5.43], [1.69, 2.01, 4.2], [9.29, 8.52, 5.3], [6.57, 6.85, 4.92], [8.54, 5.95, 6.93], [9.32, 6.13, 2.02], [1.04, 6.85, 10.58], [1.46, 1.74, 7.97], [3.79, 0.12, 1.84], [9.37, 0.66, 6.74], [5.5, 4.71, 6.68], [7.65, 1.14, 4.77], [10.24, 10.27, 1.52], [9.46, 1.78, 2.26], [2.47, 4.81, 0.51], [3.48, 0.18, 6.51], [2.45, 3.97, 5.42], [3.99, 6.7, 1.04], [3.31, 8.9, 9.6], [4.56, 2.7, 2.96], [3.42, 6.32, 8.56], [3.64, 3.16, 7.58], [9.12, 5.43, 9.76], [6.75, 7.07, 1.0], [1.43, 8.88, 2.8], [10.56, 2.95, 10.32], [4.4, 0.75, 9.44], [5.41, 4.88, 9.87], [1.15, 9.5, 7.41], [6.55, 9.48, 6.03], [4.48, 8.26, 3.69], [0.84, 4.73, 8.12], [0.86, 6.41, 3.95], [7.42, 10.26, 8.83]]}}, "density": {"method": "It's an input.", "g_per_cm3": 2.51}, "pressure": {"method": "The static pressure at that density, in r²SCAN+rVV10 by our DFT code.", "known_error": "It was within 1.5 GPa of VASP's in 19 films. It depends on the quench, and isn't a prediction of a deposited film's stress.", "gpa": -5.1}, "thermal_conductivity": {"method": "Calculated by the harmonic theory of Allen and Feldman, in r²SCAN+rVV10 without spin, by our plane-wave PAW DFT code. That relaxed the cell's atoms again at its volume, to 0.003 eV/Å, and found its force constants by perturbation theory, at 500 eV and the k-point (¼, ¼, ¼). They were interpolated to 4×4×4 wavevectors. The long-ranged forces of the Born charges are left out in this cell, where the filled and empty levels at that k-point, which may be a defect's, lie within 0.5 eV, and the levels there are smeared by 0.05 eV. A mode's diffusivity sums its couplings to the others by the heat flux, and we gave that sum's delta function a Gaussian's standard deviation of 1.8 meV, which is four spacings of the lower half of the modes. The modes have Bose–Einstein statistics, and the structure is frozen at every temperature. Anharmonicity, the long free paths of sound waves, any electrons' heat and a film's interfaces are left out.", "known_error": "It failed its check, and can read far too low. For 17 films of silicon nitride, silicon and carbon at room temperature, it gave a median 0.7 of the measured value, and 0.4 to 1.0 for eight in ten. It told them apart no better than one constant does. Hydrogenated silicon came out at a third of the measured value, and a bulk diamond-like carbon at under a tenth. Three carbon films read 0.8 to 1.5 at room temperature, and 0.4 to 0.9 at 100 K.", "cautions": ["Some of these results are doubtful; see the notes after them."], "at_300_k_w_per_m_k": 1.21, "along_x_y_and_z_at_300_k_w_per_m_k": [1.27, 1.31, 1.06], "by_temperature_w_per_m_k": {"100 K": 0.509, "150 K": 0.792, "200 K": 0.988, "250 K": 1.12, "300 K": 1.21, "400 K": 1.32, "500 K": 1.38, "600 K": 1.41}, "notes_on_the_results": {"cautions": ["In this cell, halving or doubling the Gaussian changes the value at 300 K by 12%.", "In this cell, halving or doubling the Gaussian changes the value at 100 K by 24%."]}}, "run_times": ["r²SCAN+rVV10 relaxation, perturbation theory and Allen–Feldman sums in our DFT code (97 atoms): 439 s on 16 vCPUs (AMD EPYC)."]}